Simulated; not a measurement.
{"formula": "Mg2RuIrSn4", "space_group": "Amm2", "property": "Mössbauer parameters", "of": {"nucleus": "99Ru"}, "method": {"name": "r²SCAN", "program": "dft", "known_error": "In our tests its isomer shifts missed 11 measured ones by 0.06 mm/s on average, of a range of 1.9."}, "notes": ["The parameters are for atoms at rest. Velocities are for the γ ray of 89.4 keV. The coupling is eQVzz, for the excited level's tabulated quadrupole moment Q of +231 mb (Stone, IAEA, INDC(NDS)-0833, 2021).", "The isomer shift is against Ru metal, from the density at the nucleus by a straight line that is fitted to the measured shifts of 11 sites. Four of those are complex ions, which we calculated in salts of our own choice. We haven't compared this nucleus's calculated couplings with measured ones.", "Spin–orbit coupling is left out, which can move the gradients at and beside Ir and Sn. In our tests it moved some heavy elements' by next to nothing, and Bi's in Bi₂Se₃ by over half.", "Where the asymmetry is near 1, the signs and Vzz's axis say little."], "values": {"sites": {"Ru": {"isomer_shift_mm_per_s": -0.52, "quadrupole_coupling_mm_per_s": -0.25, "Vzz_1e21_V_per_m2": -3.27, "asymmetry": 0.95, "Vzz_axis": "along a"}}}, "structure": {"cell": {"a": 8.154, "b": 4.051, "c": 9.87}, "sites": [["Mg", "2a", 0, 0, 0], ["Mg", "2b", 0.5, 0, 0.1322], ["Ru", "2a", 0, 0, 0.2835], ["Ir", "2b", 0.5, 0, 0.8472], ["Sn", "4c", 0.202, 0, 0.7073], ["Sn", "4c", 0.2946, 0, 0.4202]], "relaxed_in": "r²SCAN", "starting_structure": "a calculated one from the Open Quantum Materials Database"}, "ground_state": {"method": "r²SCAN", "program": "dft", "energy_above_hull_meV_per_atom": 31, "magnetic_order": "none"}, "notes_on_the_results": {"notes": ["By Löwdin's projections, Ru's d orbitals hold 7.80 electrons, and dxy + dx²−y² − (dxz + dyz)/2 − dz² is +0.18, with z along the axis of Vzz. These counts move charge from anions to cations, so they compare only between sites with like neighbours, and to about 0.03 electron. A positive imbalance makes Vzz more positive, but uneven p orbitals, which aren't counted, often outweigh it."]}, "run_times": {"this_property": ["r²SCAN single point with electric field gradients, 2 runs (8 atoms): 14 s (1,152 k-points) and 29 s (2,520 k-points) on 16 vCPUs (AMD EPYC).", "r²SCAN single point (8 atoms, 576 k-points): 45 s on 4 vCPUs (AMD EPYC).", "Together these used 14 vCPU-minutes."]}}